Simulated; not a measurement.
{"formula": "C12H16O6", "space_group": "P-1", "property": "spin–orbit splittings at the band edges", "method": {"name": "r²SCAN with spin–orbit coupling", "program": "dft", "known_error": "In our tests on 11 semiconductors with no atom heavier than tellurium, r²SCAN's split-off energies were typically 5% under the measured ones (in Carrier and Wei, arXiv:cond-mat/0403409), while its gaps are usually too narrow, and its spin splittings have had only one test against measurement (Sakano et al., arXiv:1205.3005)."}, "notes": ["The bands, and so the gap, were made self-consistent with spin–orbit coupling, with no atom moved.", "The crystal has an inversion, which with time reversal keeps every level twofold, so no band's spins are split.", "Coordinates of k are in the reciprocal axes of the conventional cell.", "The remaining notes are on the crystal's structure and ground state.", "In a crystal of molecules, the gap in r²SCAN+rVV10 was typically 35 to 45% narrower than by G₀W₀ in our tests."], "values": {"r²SCAN_gap_without_the_coupling_eV": 5.28, "r²SCAN_gap_with_the_coupling_eV": 5.29, "valence_top_at": "zone-boundary point k = (0.5, −0.5, 0.5)", "conduction_bottom_at": "near k = (0.5, −0.33, 0.17)", "valence_spin_splitting_meV": 0, "valence_spin_splitting_coefficient_α_eV_Å": 0, "conduction_spin_splitting_meV": 0, "conduction_spin_splitting_coefficient_α_eV_Å": 0}, "structure": {"cell": {"a": 6.75, "b": 9.322, "c": 10.108, "alpha": 103.07, "beta": 90.14, "gamma": 106.05}, "sites": [["C", "2i", -0.0019, 0.4434, 0.2949], ["C", "2i", 0.1976, 0.279, 0.9953], ["C", "2i", 0.2054, 0.019, 0.5982], ["C", "2i", 0.2747, 0.6664, 0.3027], ["C", "2i", 0.3622, 0.2634, 0.899], ["C", "2i", 0.3816, 0.3534, 0.7907], ["C", "2i", 0.3841, 0.1035, 0.8304], ["C", "2i", 0.4122, 0.0998, 0.6791], ["C", "2i", 0.4278, 0.2954, 0.5384], ["C", "2i", 0.4212, 0.8483, 0.0772], ["C", "2i", 0.485, 0.247, 0.3056], ["C", "2i", 0.49, 0.2728, 0.6756], ["H", "2i", 0.0142, 0.6679, 0.6839], ["H", "2i", 0.0677, 0.5702, 0.8075], ["H", "2i", 0.0781, 0.49, 0.6304], ["H", "2i", 0.0469, 0.2371, 0.9389], ["H", "2i", 0.0886, 0.0767, 0.6349], ["H", "2i", 0.1513, 0.9001, 0.6067], ["H", "2i", 0.1962, 0.2119, 0.0711], ["H", "2i", 0.2171, 0.0155, 0.49], ["H", "2i", 0.2216, 0.3994, 0.0468], ["H", "2i", 0.2262, 0.3433, 0.7513], ["H", "2i", 0.2688, 0.0034, 0.8485], ["H", "2i", 0.3388, 0.159, 0.2707], ["H", "2i", 0.3935, 0.7797, 0.7571], ["H", "2i", 0.4597, 0.475, 0.8301], ["H", "2i", 0.4692, 0.3594, 0.3035], ["H", "2i", 0.4716, 0.9571, 0.3597], ["O", "2i", 0.1575, 0.7397, 0.2879], ["O", "2i", 0.2169, 0.518, 0.3046], ["O", "2i", 0.287, 0.345, 0.5165], ["O", "2i", 0.2931, 0.9051, 0.0482], ["O", "2i", 0.4306, 0.7027, 0.0231], ["O", "2i", 0.4551, 0.7549, 0.5578]], "relaxed_in": "r²SCAN+rVV10", "starting_structure": "a measured one from the Crystallography Open Database"}, "ground_state": {"method": "r²SCAN+rVV10", "program": "dft", "energy_above_hull_meV_per_atom": 197, "magnetic_order": "none"}, "notes_on_the_results": {"notes": ["Without the coupling, neither edge is a threefold level that lies clear of the other bands, so no split-off energy is given.", "The remaining notes are on the crystal's structure and ground state.", "Its volume ends 6% smaller than in the measured structure from which it began. The calculation leaves out thermal and zero-point expansion.", "Another structure of this formula, a measured one (COD 2015669) in space group P2_1/c, made of separate C₆H₈O₃ molecules, lies 47 meV per atom below the crystal."]}, "run_times": {"this_property": ["r²SCAN single point, 2 runs (68 atoms): 5 s (16 k-points) and 22 s (72 k-points) on 16 vCPUs.", "r²SCAN single point with band energies, 2 runs (68 atoms, 16 k-points): 30 s (bands at 77 k-points) and 47 s (bands at 52 k-points) on 16 vCPUs (Intel Xeon).", "r²SCAN+SOC single point with band energies (68 atoms, 16 k-points, with a search for the band edges over many further k-points): 29 s on 16 vCPUs (Intel Xeon).", "Together these used 35 vCPU-minutes."]}}